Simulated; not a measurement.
{"formula": "Ba2CeTa2N6", "space_group": "I4/mmm", "property": "band gap under pressure", "method": {"name": "r²SCAN, from cells of slightly less and more volume with the shape and atoms relaxed, at 0 K", "program": "dft", "known_error": "In our tests of r²SCAN on nine mostly stiff crystals without moments, the gap's dE/d ln V was on average 1.0 eV from the measured one and its dE/dP 7 meV per GPa, though a soft crystal's error per GPa can be many times that."}, "notes": ["The slopes leave out spin–orbit coupling, which can change them.", "The remaining notes are on the crystal's structure and ground state.", "The gap in r²SCAN is typically 20 to 30% too narrow, by our tests."], "caution": "Some of these results are doubtful; see the notes after them.", "structure": {"cell": {"a": 4.046, "c": 21.379}, "sites": [["Ba", "4e", 0, 0, 0.1837], ["Ce", "2a", 0, 0, 0], ["Ta", "4e", 0, 0, 0.407], ["N", "4e", 0, 0, 0.3195], ["N", "8g", 0, 0.5, 0.0693]], "relaxed_in": "r²SCAN", "starting_structure": "a calculated one, made by putting other elements into a structure from the Materials Project or the Crystallography Open Database and relaxing it with the learned potential PET-OMat"}, "values": {"gap_slope_with_pressure_meV_per_GPa": null, "gap_slope_with_log_volume_eV": null, "least_direct_gap_slope_with_log_volume_eV": -2.21, "hydrostatic_bulk_modulus_GPa": 128}, "ground_state": {"method": "r²SCAN", "program": "dft", "energy_above_hull_meV_per_atom": 0, "band_gap_eV": 1.13, "band_gap_with_spin_orbit_eV": 1.09, "magnetic_order": "none"}, "notes_on_the_results": {"notes": ["With 2% less and more volume (steps of 0.02 in ln V), and the shape and atoms relaxed, the pressure changes by +2.75 and −2.37 GPa, which is a bulk modulus of 128 GPa. Each 1% of volume changes a by 0.22% and c by 0.56%.", "The r²SCAN gap changes by +12 meV when squeezed and by −27 meV when stretched. Those make no single slope, as the bottom of the conduction bands moves to another k-point when stretched. The squeezed side alone gives a dE/d ln V of −0.59 eV and the stretched side −1.37, and neither counts as a result.", "The least direct gap changes by +47 meV when squeezed and by −42 meV when stretched, so its dE/d ln V is −2.21 eV and its dE/dP is 17.3 meV per GPa."]}, "run_times": {"this_property": ["r²SCAN relaxation in a fixed cell, 7 runs (11 atoms, 243 k-points): from 5 s (2 steps) to 18 s (5 steps) on 16 vCPUs, summing to 71 s.", "r²SCAN single point with band energies, 3 runs (11 atoms, 64 k-points, bands at 29 k-points): 14 s each on 4 vCPUs (Intel Xeon), summing to 42 s.", "Together these used 22 vCPU-minutes."]}}